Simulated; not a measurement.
{"formula": "YGe3", "space_group": "Cmcm", "property": "electron–phonon coupling and superconductivity", "method": {"name": "An attempt at harmonic phonons and their coupling to the electrons by linear response in r²SCAN, without spin–orbit coupling, and then at the isotropic Eliashberg equations, with an assumed μ* of 0.13, the conventional value (arXiv:cond-mat/9604124), which we take at the phonons' root mean square energy", "program": "dft", "known_error": "In our tests, several metals that have been made had an imaginary phonon in PBEsol, and of the 48 that didn't, three had one in r²SCAN."}, "notes": ["The DFT code relaxed the crystal again in r²SCAN, where its volume is the same. Linear response gave its harmonic phonons and their coupling to the electrons, on a mesh that stands for a supercell 12 Å wide. The electrons' smearing of 0.4 eV, with which the phonons were calculated, can hide a weak charge-density wave. For the sums over the Fermi surface, the phonons and their coupling were interpolated onto a much denser mesh."], "caution": "Some of these results are doubtful; see the notes after them.", "structure": {"cell": {"a": 4.017, "b": 21.13, "c": 3.896}, "sites": [["Y", "4c", 0, 0.0838, 0.25], ["Ge", "4c", 0, 0.4622, 0.25], ["Ge", "4c", 0, 0.6904, 0.25], ["Ge", "4c", 0, 0.8074, 0.25]], "relaxed_in": "r²SCAN", "starting_structure": "a calculated one from the Materials Project"}, "values": {"electron_phonon_coupling_lambda": null, "superconducting_temperature_K": null}, "ground_state": {"method": "r²SCAN", "program": "dft", "energy_above_hull_meV_per_atom": 43, "magnetic_order": "none"}, "notes_on_the_results": {"notes": ["No value is given. In r²SCAN it has an imaginary harmonic phonon, of 5.9i meV at q = (0.2, 1, 0) in the reciprocal axes of the cell that is given. The crystal may distort, or be held by its atoms' own motion, or the functional may be wrong. In that phonon, Ge has 98% of the atoms' mean square displacement. That displacement is 98% along a. Of the mean square motion between Ge and its nearest neighbours (Ge), nearly all is across the bonds. The run stops at the first phonon past about 2.5i meV, so any that it hadn't reached may be more strongly imaginary. There were 2 runs, in which the phonons' mesh, the k-points and the Fermi surface's mesh stood for supercells of the following widths. At 12, 35 and 94 Å, some phonons came out imaginary between the calculated wavevectors, and λ was 0.69. At 15, 29 and 117 Å, a calculated phonon was imaginary, at 5.9i meV. The last run that gave numbers is the one at 12, 35 and 94 Å.", "The run's numbers follow all the same. They may be far off.", "Coupling: λ = 0.69, with 0.29 states per eV per atom at r²SCAN's Fermi level. The phonons that couple have a logarithmic mean of 12.4 meV and a root mean square of 14.5 meV, so λ⟨ω²⟩ = 144 meV². That product goes inversely as the mass of the atoms that move, so it weighs light atoms most, and compares the strength of scattering only between crystals of like masses. The highest phonon is 31.8 meV.", "Phonons under 11.9 meV give half of λ. By wavevector, the 38% of the zone that couples most strongly gives half. The three lowest of the 24 branches give 32%. By the atoms that move, Y gives 0.12 and Ge gives 0.57.", "Transition: the isotropic Eliashberg equations give 3.4 K with an assumed repulsion of μ* = 0.13 at the phonons' root mean square energy, 4.6 K with 0.10 and 2.4 K with 0.16. McMillan's formula gives 3.6 K, and Allen and Dynes's 3.8 K.", "The anisotropic equations, which let the gap vary over the Fermi surface as it can in a clean crystal, and follow the density of states away from the Fermi level, give 4.3 K. At a quarter of that temperature, the middle 90% of the states at the Fermi level have gaps of 0.30 to 0.82 meV, a spread of 89% of their mean.", "The coupling makes the electrons 1 + λ = 1.69 times as heavy, and with that their heat capacity over the temperature is γ = 4.69 mJ/(mol K²) per formula unit. The bands alone give a plasma energy of E = 5.3 eV and a Fermi speed of v = 0.86 × 10⁶ m/s, in the mean over directions. Without defects, the London penetration depth is then ħc√(1 + λ)/E = 49 nm. Mitrović's fit gives a superconducting gap of Δ = 0.526 meV for the isotropic transition, and so a coherence length of ħv/(πΔ(1 + λ)) = 204 nm.", "With an eighth of the points on the mesh for the Fermi surface, λ comes out 8% lower, and the transition 0.8 K lower. That is usually mostly the coarser mesh's own error, and no error bar. The full mesh's density of states is within 3% of the converged one. These numbers are from the run at 12, 35 and 94 Å. The phonons were calculated directly at none of the wavevectors that would double the primitive cell, so an instability there could be missed. The usual correction of the interpolated phonons, from the Fermi surface's mesh, couldn't be had, so they are interpolated plainly, which can put λ a fifth or more off."]}, "run_times": {"this_property": ["r²SCAN single point, 2 runs (8 atoms): 7 s (60 k-points) and 20 s (528 k-points) on 4 vCPUs (AMD EPYC).", "r²SCAN relaxation (8 atoms, 270 k-points, 5 steps): 11 s on 16 vCPUs (AMD EPYC).", "r²SCAN DFPT electron–phonon coupling with its ground state, Boltzmann resistivity and Eliashberg equations (8 atoms, 243 k-points, 9-point q-mesh, 4,608-point fine k- and q-mesh): 41 min on 60 vCPUs (Intel Xeon).", "r²SCAN DFPT electron–phonon coupling with its ground state, Boltzmann resistivity and Eliashberg equations, stopped early after an imaginary phonon (8 atoms, 160 k-points, 20-point q-mesh): 7.0 min on 60 vCPUs (Intel Xeon).", "Together these used 49 vCPU-hours."]}}